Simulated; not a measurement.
{"formula": "AgSbS2", "space_group": "Fdd2", "property": "Mössbauer parameters", "of": {"nucleus": "121Sb"}, "method": {"name": "r²SCAN", "program": "dft", "known_error": "In our tests its isomer shifts missed 16 measured ones by 0.5 mm/s on average, and its quadrupole couplings missed 83 measured ones of various elements, three of them Sb's, by 10% in the median."}, "notes": ["The parameters are for atoms at rest. Velocities are for the γ ray of 37.13 keV. The coupling is eQVzz, for the ground level's tabulated quadrupole moment Q of −543 mb (Stone, IAEA, INDC(NDS)-0833, 2021).", "The isomer shift is against InSb, from the density at the nucleus by a straight line that is fitted to the measured shifts of 16 sites. In our tests that line put InSb itself at +0.47 mm/s, and not at zero. How well it ranks similar crystals hasn't been tested.", "Spin–orbit coupling is left out, which can move the gradients at and beside Sb. In our tests it moved some heavy elements' by next to nothing, and Bi's in Bi₂Se₃ by over half.", "The remaining notes are on the crystal's structure and ground state.", "r²SCAN puts Cu's and Ag's filled d levels too high, so such a compound's gap is typically 0.6 to 1.1 eV too narrow, and can close.", "With spin–orbit coupling a gap in r²SCAN is usually too narrow, so it needn't be nearer the real one than the gap without."], "caution": "The crystal's structure or ground state is in some doubt; see the notes after the results.", "structure": {"cell": {"a": 7.879, "b": 11.148, "c": 8.077}, "sites": [["Ag", "8a", 0, 0, 0], ["Sb", "8a", 0, 0, 0.4786], ["S", "16b", 0.0207, 0.251, 0.939]], "relaxed_in": "r²SCAN", "starting_structure": "a calculated one from the Alexandria database"}, "values": {"sites": {"Sb": {"isomer_shift_mm_per_s": -5.97, "quadrupole_coupling_mm_per_s": 7.63, "Vzz_1e21_V_per_m2": -17.4, "asymmetry": 0.69, "Vzz_axis": "along c"}}}, "ground_state": {"method": "r²SCAN", "program": "dft", "energy_above_hull_meV_per_atom": 39, "magnetic_order": "none"}, "notes_on_the_results": {"notes": ["By Löwdin's projections, Sb's valence shell holds 1.85 s and 2.41 p electrons, of which the p orbital along the axis of Vzz holds 0.89 electrons, and the two across it 0.76 each on average. These counts move charge from anions to cations, so they compare only between sites with like neighbours, and to about 0.03 electron. In our tests an imbalance of under 0.2 electron followed the gradient poorly. In a few test crystals an s electron was worth about −19 mm/s of shift, and a p electron +1.", "The remaining notes are on the crystal's structure and ground state.", "The crystal lies 39 meV per atom above another structure of this formula, a measured one (COD 9002733) in space group C2/c."]}, "run_times": {"this_property": ["r²SCAN single point with electric field gradients (8 atoms, 245 k-points): 16 s on 4 vCPUs (AMD EPYC).", "r²SCAN single point (8 atoms, 245 k-points): 22 s on 4 vCPUs (AMD EPYC).", "Together these used 2.5 vCPU-minutes."]}}